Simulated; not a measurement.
{"formula": "YPd7Ga2", "space_group": "I4/mmm", "property": "orbital make-up of the electronic states", "method": {"name": "r²SCAN, with Löwdin's projections of the states", "program": "our DFT code", "known_error": "In our tests on 61 crystals, our DFT code and VASP agreed within 0.05 eV on a centre and 1 point on a share nine times in ten, but another choice of orbitals often changes a share by 10 to 60% of itself, and typically moves a centre by 0.1 eV, or by 0.3 for an early metal's d and 0.7 for a metal's p."}, "notes": ["Our DFT code projects the states on free atoms' orbitals, made orthogonal by Löwdin's method, and our own script averages over energy, so counts and shares are approximate.", "A shell's centre is the mean energy of the middle 80% of its filled states, over all its element's atoms, and its marks are the means around their 10% and 90% points. Its count includes its share of the bonds, so a formally empty shell has one too.", "Energies are from the Fermi level, and states are counted down to −12 eV, or −17 for Y 4d, Ga 4s and Ga 4p. A shell may have gaps between its marks, so its centre is a mean and needn't be a level. Weight in a distant band can pull a mark far out, and the centre too.", "Densities of states are of both spins, and are converged to about 5%, except beside narrow peaks and in dips. Those at the Fermi level are averaged over about 0.1 eV, so beside a steep edge they take in its tail.", "The rest of the states lies in shells that aren't named, such as most elements' outer s, or in no orbital, as between the atoms. Most metals' empty p shells aren't projected on, so their neighbours' counts and shares take in part of that weight.", "The d shell of Y is wide enough to take in part of the neighbours' states, so its weight in the filled states and at the Fermi level can be too high."], "values": {"filled_shells": {"Y 4d": {"electrons_per_atom": 1.9, "centre_eV": -2.84, "lower_mark_eV": -4.5, "upper_mark_eV": -0.7}, "Pd 4d": {"electrons_per_atom": 9.3, "centre_eV": -2.85, "lower_mark_eV": -4.4, "upper_mark_eV": -1.4}, "Ga 4s": {"electrons_per_atom": 1.2, "centre_eV": -7.1, "lower_mark_eV": -8.3, "upper_mark_eV": -2.0}, "Ga 4p": {"electrons_per_atom": 2.1, "centre_eV": -3.41, "lower_mark_eV": -5.1, "upper_mark_eV": -0.8}}, "states_at_the_fermi_level_per_eV_per_atom": 0.17, "mean_states_per_eV_per_atom_in_ranges_from_the_fermi_level": {"−1.5 to 0 eV": 0.63, "−0.3 to 0 eV": 0.18, "0 to 0.3 eV": 0.15, "0 to 1.5 eV": 0.27}, "shares_at_the_fermi_level_percent": {"Pd 4d": 26, "Ga 4p": 19, "Y 4d": 14, "Ga 4s": 10, "the rest": 31}, "states_at_the_fermi_level_per_eV_per_atom_of_its_element": {"Y 4d": 0.23, "Pd 4d": 0.061, "Ga 4s": 0.08, "Ga 4p": 0.16}}, "structure": {"cell": {"a": 4.089, "c": 19.907}, "sites": [["Y", "2a", 0, 0, 0], ["Pd", "2b", 0, 0, 0.5], ["Pd", "4d", 0, 0.5, 0.25], ["Pd", "8g", 0, 0.5, 0.1035], ["Ga", "4e", 0, 0, 0.3234]], "relaxed_in": "r²SCAN", "starting_structure": "a calculated one from the Alexandria database"}, "ground_state": {"method": "r²SCAN", "program": "our DFT code", "energy_above_hull_meV_per_atom": 54, "magnetic_order": "none"}, "notes_on_the_results": {"notes": ["Within 1.5 eV of the Fermi level the density of states, per eV and atom and averaged over about 0.1 eV, is highest (1.29) at the lower end of that range. Within 1.5 eV of the Fermi level it is lowest (0.14) at +0.20 eV."]}, "run_times": {"this_property": ["Our DFT code, r²SCAN single point with density of states (10 atoms, 9×9×9 k-mesh, 16×16×16 k-mesh for the density of states): 55 s on 16 vCPUs (Intel Xeon)."]}}